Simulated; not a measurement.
{"formula": "Tl3NpBr2F6", "space_group": "P-3m1", "property": "refractive index and optical absorption", "method": {"name": "r²SCAN by independent particles, moved to HSE06's gap, without excitons, local fields, phonons or spin–orbit coupling", "program": "dft", "known_error": "We have no test on magnets, and in our tests on 54 other crystals with direct gaps over 1.2 eV, it missed the refractive index measured below the gap by 3% on average."}, "notes": ["Spin–orbit coupling, which is left out, splits a partly filled f shell, and may change the gap and this spectrum markedly.", "The onsets share the error of HSE06's gap. We have no test on such magnets, and in our tests on four magnetic dioxides of actinides HSE06 missed the measured gap by 0.3 eV on average.", "The remaining notes are on the crystal's structure and ground state.", "A partly filled 5f shell has several states in r²SCAN, and a calculation can end in one that is up to 0.1 eV per atom above the lowest, with another gap and another ranking of the magnetic orders.", "The ground state's moments on neptunium are the spins alone, without the orbital moments that spin–orbit coupling brings. The real moments on neptunium, and their order, may be quite different, or they may vanish.", "r²SCAN puts the filled 5f levels of neptunium too high and the empty ones too low, so the real gap may be much wider than r²SCAN's, as it was by 1.5 to 2 eV in our tests of three dioxides.", "The ground state's two gaps alone don't show whether spin–orbit coupling has inverted the bands.", "With spin–orbit coupling a gap in r²SCAN is usually too narrow, unless the bands are inverted, so it needn't be nearer the real one than the gap without.", "r²SCAN can choose the wrong magnetic order, or give one to a crystal that really has none."], "caution": "Some of these results are doubtful; see the notes after them.", "structure": {"cell": {"a": 8.293, "c": 4.734}, "sites": [["Tl", "3e", 0.5, 0, 0], ["Np", "1b", 0, 0, 0.5], ["Br", "2d", "1/3", "2/3", 0.4813], ["F", "6i", 0.1172, 0.8828, 0.7551]], "relaxed_in": "r²SCAN", "starting_structure": "a calculated one from the Alexandria database"}, "values": {"refractive_index_at_long_wavelengths": 1.98, "electronic_permittivity": 3.93, "refractive_index_at_589_nm": 2.06, "refractive_index_at_589_nm_by_polarisation": {"across c": 2.03, "along c": 2.11}, "birefringence_at_long_wavelengths": 0.102, "birefringence_at_589_nm": 0.077, "abbe_number": null, "onset_of_direct_absorption_at_1_per_μm_eV": 1.41, "onset_above_band_gap_eV": 0.31, "onset_of_direct_absorption_at_10_per_μm_eV": 4.37, "direct_absorption_at_589_nm_per_μm": 2.8, "efficiency_of_an_ideal_solar_cell_0.5_μm_thick_by_direct_absorption_percent": 18.0}, "ground_state": {"method": "r²SCAN", "program": "dft", "energy_above_hull_meV_per_atom": 68, "magnetic_order": "ferromagnetic", "kind_of_order_is_decided_in_this_method": false}, "notes_on_the_results": {"notes": ["Every transition is moved up by 0.68 eV, which makes the least direct gap 1.14 eV, as in HSE06. The band gap in HSE06 is 1.10 eV, and without phonons nothing is absorbed between the two.", "The transition across r²SCAN's least direct gap, at A, is forbidden or nearly so: its Kane energy 2|p|²/m is under 0.01 eV. The first transition at that point whose mean Kane energy is 1 eV or more lies 2.92 eV higher.", "Some polarisation reaches 1 per μm at 1.40 eV, but from 1.49 to 1.72 eV none does, and only at 1.74 eV do they all. By axis, it is first reached at 1.40 eV across c and 1.74 eV along c. In between, the strongest absorption falls back to 0.72 per μm, at 1.59 eV.", "Up to 8 eV, the mean ε₂, smoothed by 0.1 eV, has peaks of 0.44 at 2.1 eV, 4.2 at 5.4 eV and 5.4 at 7.0 eV.", "Light of 589 nm lies above the direct gap, so the index there is the real part of a complex one, which we haven't tested and which can change fast with the wavelength. The mean index rises by 0.0073 from 656 to 486 nm, for an Abbe number of 143.8, which doesn't count, since the crystal absorbs at or near those wavelengths.", "Sunlight (AM1.5G) offers 44.2 mA/cm² above the band gap of 1.10 eV, of which a film 500 nm thick on a mirror, with no reflection at its front, absorbs 24.5. With only the radiative loss of a perfect absorber with that gap, a film's efficiency would be 18.0%. That is as uncertain as the absorption near the edge.", "The shift exceeds the gap that it corrects, so the strength of the absorption near the edge is uncertain. Where that absorption is strong, the index is uncertain too, even at long wavelengths. In a magnet one shift for all transitions is crude, and those within an ion's own shell, which colour many such crystals, are missing. With Tl and Np, spin–orbit coupling could lower the edge by anything from almost nothing to about 1.2 eV, and no value from this spectrum is corrected for that. If p, d or f levels of Tl and Np form a band edge, spin–orbit coupling mixes them, which can brighten a weak or forbidden transition, though not one that parity forbids, and can shrink the spread between polarisations. r²SCAN misplaces the f levels of Np, so the transitions from or to them are unreliable.", "A weaker band lies below the main absorption, and the onset at 1 per μm may be either's.", "The remaining notes are on the crystal's structure and ground state.", "The crystal's relaxation began in space group C2/m with 12 atoms in the primitive cell, and ended within 0.03 Å of the higher symmetry of space group P-3m1.", "The magnetic order is undecided, since the lowest states are too close to rank with confidence."]}, "run_times": {"this_property": ["HSE06 single point with band energies, 2 runs (12 atoms, 36 k-points, bands at 3 k-points, spin-polarised): 3.4 to 7.1 min each on 16 vCPUs.", "PBEsol+U single point, 2 runs (12 atoms, 9 k-points, spin-polarised): 8 to 10 s each on 4 vCPUs (Intel Xeon).", "PBEsol+U search for the lowest filling of the orbitals (12 atoms, 9 k-points, spin-polarised, light settings): 44 s on 4 vCPUs (AMD EPYC).", "r²SCAN single point with independent-particle optics, 2 runs (12 atoms, 192 k-points, spin-polarised): 49 s (1 k-point for the optics, 28 empty bands) and 5.9 min (65 empty bands, k·p interpolation between the k-points) on 16 vCPUs (Intel Xeon).", "Together these used 4.7 vCPU-hours."]}}